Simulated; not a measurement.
{"material": "amorphous Hf₅₉Zr₂₄Al₁₇ oxide", "family": "amorphous high-κ oxides", "design": {"base": "Hf", "second": "Al", "second_percent": 17, "third": "Zr", "third_percent": 24, "fourth": null, "fourth_percent": 0, "nitrogen": 0}, "nominal_atomic_percent": {"Al": 5.83, "Hf": 20.24, "O": 65.69, "Zr": 8.23}, "method": "One cell of this glass, which learned potentials quenched from the melt and DFT then relaxed. One cell's values scatter about the glass's. Springs kept the hot anions from pairing. So fast a quench leaves more disorder than a real glass has, and the composition may really crystallise or unmix. VASP then calculated the cells in r²SCAN+rVV10 at one k-point, without spin. A cell counts as relaxed if no force is over 0.15 eV/Å. A learned potential proposes how the ions follow a strain or a field, and directions in which it slides are pinned. That can leave one cell's modulus a fifth too high. The moduli are Voigt's averages, an upper bound. Neighbours are counted within 1.32 times the cation's usual distance to its three nearest anions, and their means are over the cations. The mean bond length averages each kind of bond's median. The formation energy is from the elements' crystals and molecules, whose runs had their own cutoff and k-meshes, with no correction. The electrons' responses are plain r²SCAN's. The spectrum is of independent electrons on a finer mesh, with the empty bands raised by HSE06's shift. Tauc's line is fitted where α is 30,000 to 200,000 per cm, and no gap is given where it ends well below the cells' lowest transitions. The index is at 633 nm, from ε∞ in a finite field, with that spectrum's dispersion.", "check_against_measurements": {"summary": "Against measurements on dense films and bulk glasses of oxides and oxynitrides, this method's mean error, and its root-mean-square error in a change, were: density 1% low and 5% (45 cases); Young's modulus 18% low and 21% (29 cases); index 1% high and 3% (34 cases); dielectric constant κ 3% low and 37% (76 cases); Tauc gap 13% low and 23% (31 cases, and 1 with no value). Over amorphous materials of all sorts, they were 1% high and 2% for 50 bond lengths, and 1% high and 13% for 53 coordination numbers. No formation energy or thermal conductivity was compared.", "properties": {"density": {"bar": "met", "least_change_taken_as_resolved": "12%"}, "Young's modulus": {"bar": "missed, with an error in a change of 21% (23% among films), against a bar of 11% and 64% for predicting no change", "least_change_taken_as_resolved": "26%"}, "refractive index": {"bar": "missed, with an error in a change of 4.1% among films, against a bar of 3.5% and 19% for predicting no change", "least_change_taken_as_resolved": "7%"}, "dielectric constant κ": {"bar": "missed, with an error in a change of 37% (45% among films), against a bar of 15% and 90% for predicting no change", "least_change_taken_as_resolved": "57%"}, "Tauc gap": {"bar": "missed, with an error in a change of 23%, against a bar of 9% and 39% for predicting no change", "least_change_taken_as_resolved": "26%"}, "mean bond length": {"bar": "missed, with an error in a change of 2.7% among films, against a bar of 2% and 22% for predicting no change", "least_change_taken_as_resolved": "4%"}, "mean coordination number": {"bar": "missed, with an error in a change of 13% (15% among films), against a bar of 10% and 69% for predicting no change", "least_change_taken_as_resolved": "17%"}}}, "atoms_in_the_cell": {"Al": 6, "Hf": 20, "O": 65, "Zr": 8}, "density_g_per_cm3": 7.655, "youngs_modulus_gpa": 158.354, "mean_coordination": 6.176, "mean_bond_length_angstrom": 2.073, "formation_energy_ev_per_atom": -3.628, "static_dielectric_constant": 18.305, "refractive_index": 2.062, "tauc_gap_ev": 5.243, "bulk_modulus_gpa": 138.565, "shear_modulus_gpa": 60.462, "electronic_dielectric_constant": 4.131, "hse06_gap_between_levels_at_gamma_ev": 5.062, "failures": [], "structure_from_the_learned_potential": {"cubic_cell_side_angstrom": 10.62, "positions_angstrom": {"Al": [[6.218, 5.16, 3.101], [9.977, 0.455, 9.143], [0.962, 3.464, 4.369], [8.056, 2.325, 0.466], [2.658, 3.644, 2.255], [5.021, 3.019, 5.09]], "Hf": [[4.776, 6.571, 5.216], [4.633, 9.36, 7.069], [0.907, 9.266, 2.187], [2.311, 10.423, 9.922], [8.454, 5.745, 4.984], [0.021, 1.864, 1.766], [1.747, 3.302, 9.604], [6.28, 10.472, 4.6], [1.588, 5.488, 7.346], [1.345, 8.728, 7.177], [5.8, 10.506, 9.958], [7.636, 0.844, 7.427], [1.997, 0.702, 5.081], [8.241, 2.519, 4.03], [6.819, 4.228, 8.227], [10.077, 3.029, 6.966], [7.533, 7.694, 7.528], [1.335, 6.629, 4.067], [8.27, 10.246, 1.565], [10.335, 7.747, 10.004]], "O": [[2.019, 2.155, 3.309], [1.385, 7.148, 6.0], [6.073, 1.552, 8.752], [0.235, 4.157, 8.436], [8.819, 3.783, 5.535], [1.085, 1.397, 9.364], [5.135, 0.045, 3.043], [1.601, 0.427, 1.138], [8.215, 2.885, 7.909], [1.395, 3.23, 1.022], [4.861, 4.323, 8.949], [3.622, 2.002, 5.58], [7.783, 9.589, 3.438], [6.269, 2.106, 4.272], [6.46, 6.204, 9.084], [4.226, 2.699, 2.001], [4.432, 7.177, 10.503], [3.351, 4.891, 1.142], [9.494, 1.017, 0.193], [0.069, 8.342, 3.797], [4.957, 4.589, 4.243], [8.202, 10.51, 9.027], [0.683, 4.596, 5.787], [1.877, 4.701, 3.445], [6.019, 9.032, 8.603], [5.856, 5.468, 1.437], [10.217, 0.135, 2.903], [10.195, 3.213, 3.25], [7.79, 4.409, 3.2], [5.669, 0.486, 6.5], [6.871, 0.964, 0.623], [3.558, 5.722, 6.731], [8.313, 0.873, 5.242], [8.509, 7.66, 9.26], [8.976, 7.516, 5.832], [0.413, 9.607, 8.887], [2.507, 5.556, 9.303], [6.812, 9.035, 0.678], [2.802, 10.033, 6.393], [1.818, 7.397, 2.261], [5.646, 3.388, 6.73], [1.738, 8.599, 0.119], [7.644, 5.648, 6.947], [0.629, 2.109, 5.514], [3.877, 0.204, 8.582], [2.372, 10.16, 3.461], [9.811, 9.004, 0.958], [5.171, 8.862, 5.159], [0.379, 6.118, 0.445], [4.059, 10.389, 0.467], [6.667, 6.477, 4.241], [9.434, 3.451, 0.711], [6.939, 3.554, 10.355], [9.799, 1.129, 7.529], [3.31, 7.022, 4.175], [8.368, 6.425, 1.127], [9.995, 5.87, 3.651], [2.556, 3.334, 7.725], [8.398, 1.702, 2.224], [3.155, 8.206, 8.117], [5.497, 7.316, 7.01], [0.399, 10.0, 5.848], [0.564, 7.075, 8.291], [3.594, 2.448, 9.991], [7.746, 9.484, 6.466]], "Zr": [[4.37, 6.421, 8.567], [6.706, 7.064, 0.271], [2.566, 6.646, 0.544], [9.318, 9.439, 4.922], [3.573, 0.735, 2.212], [4.238, 2.207, 7.825], [9.677, 5.127, 1.751], [4.981, 3.756, 0.345]]}}, "structure_relaxed_by_dft": {"cubic_cell_side_angstrom": 10.607, "positions_angstrom": {"Al": [[6.209, 5.164, 3.088], [9.963, 0.457, 9.139], [0.963, 3.455, 4.363], [8.055, 2.32, 0.463], [2.662, 3.644, 2.251], [5.007, 3.015, 5.07]], "Hf": [[4.769, 6.575, 5.2], [4.62, 9.357, 7.065], [0.91, 9.24, 2.184], [2.31, 10.423, 9.911], [8.438, 5.734, 4.972], [0.031, 1.849, 1.774], [1.747, 3.318, 9.604], [6.272, 10.463, 4.598], [1.59, 5.483, 7.342], [1.338, 8.719, 7.18], [5.802, 10.499, 9.941], [7.627, 0.848, 7.411], [1.978, 0.689, 5.078], [8.237, 2.523, 4.029], [6.805, 4.214, 8.218], [10.072, 3.021, 6.958], [7.52, 7.678, 7.507], [1.323, 6.62, 4.079], [8.257, 10.237, 1.561], [10.309, 7.739, 9.997]], "O": [[2.002, 2.149, 3.301], [1.382, 7.139, 6.011], [6.069, 1.57, 8.74], [0.234, 4.153, 8.428], [8.827, 3.784, 5.52], [1.076, 1.404, 9.357], [5.134, 0.033, 3.034], [1.598, 0.423, 1.139], [8.201, 2.88, 7.86], [1.392, 3.235, 1.029], [4.853, 4.298, 8.942], [3.612, 1.992, 5.559], [7.778, 9.592, 3.441], [6.26, 2.097, 4.263], [6.45, 6.19, 9.052], [4.22, 2.687, 2.004], [4.433, 7.172, 10.487], [3.356, 4.874, 1.126], [9.488, 0.991, 0.203], [0.081, 8.33, 3.809], [4.949, 4.59, 4.231], [8.174, 10.505, 9.027], [0.692, 4.588, 5.774], [1.874, 4.696, 3.437], [6.013, 9.013, 8.594], [5.855, 5.447, 1.418], [10.21, 0.127, 2.915], [10.184, 3.212, 3.247], [7.77, 4.398, 3.208], [5.663, 0.488, 6.499], [6.852, 0.984, 0.628], [3.554, 5.721, 6.721], [8.304, 0.887, 5.251], [8.481, 7.652, 9.25], [8.962, 7.503, 5.828], [0.406, 9.595, 8.9], [2.509, 5.544, 9.286], [6.806, 9.035, 0.675], [2.79, 10.027, 6.4], [1.799, 7.366, 2.259], [5.631, 3.386, 6.709], [1.743, 8.59, 0.122], [7.625, 5.63, 6.924], [0.615, 2.101, 5.5], [3.884, 0.205, 8.575], [2.364, 10.141, 3.461], [9.795, 8.978, 0.977], [5.156, 8.859, 5.155], [0.389, 6.108, 0.429], [4.054, 10.377, 0.467], [6.656, 6.484, 4.218], [9.438, 3.428, 0.706], [6.959, 3.558, 10.328], [9.788, 1.121, 7.527], [3.293, 7.046, 4.179], [8.364, 6.396, 1.109], [9.975, 5.866, 3.637], [2.544, 3.342, 7.708], [8.396, 1.693, 2.226], [3.149, 8.194, 8.113], [5.493, 7.312, 6.99], [0.398, 9.988, 5.852], [0.562, 7.073, 8.295], [3.577, 2.432, 9.976], [7.728, 9.474, 6.453]], "Zr": [[4.369, 6.416, 8.552], [6.704, 7.062, 0.252], [2.563, 6.64, 0.542], [9.305, 9.43, 4.913], [3.569, 0.722, 2.21], [4.229, 2.211, 7.812], [9.692, 5.112, 1.739], [4.988, 3.734, 0.349]]}}, "run_times": ["melt and quench on the learned potential PET-MAD-S 1.6 (with VASP's single points, to correct its pressure), 6 runs (97 to 99 atoms): 3,687 to 8,192 s each on 4 vCPUs (AMD EPYC, Intel Xeon).", "r²SCAN+rVV10 relaxation in VASP, 6 runs (97 to 99 atoms): 300 to 672 s each on 16 vCPUs (AMD EPYC, Intel Xeon).", "r²SCAN response to a field in VASP, 4 runs (99 atoms): 1,067 to 2,397 s each on 16 vCPUs (AMD EPYC, Intel Xeon).", "r²SCAN+rVV10 force constants in VASP, 4 runs (99 atoms): 505 to 937 s each on 16 vCPUs (AMD EPYC, Intel Xeon).", "r²SCAN+rVV10 elastic constants in VASP, 6 runs (97 to 99 atoms): 1,021 to 1,464 s each on 16 vCPUs (AMD EPYC, Intel Xeon).", "HSE06 levels in VASP, 4 runs (99 atoms): 231 to 300 s each on 16 vCPUs (AMD EPYC).", "r²SCAN optical spectrum in VASP, 4 runs (99 atoms): 561 to 799 s each on 16 vCPUs (AMD EPYC, Intel Xeon)."]}